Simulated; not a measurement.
{"material": "monolayer phosphorene on CoSi₂(111)", "family": "contacts to monolayer semiconductors", "design": {"channel": "phosphorene", "contact": "CoSi2", "face": null}, "system": "monolayer phosphorene on CoSi₂(111)", "channel": "phosphorene", "contact": "CoSi₂", "contact_structure": "fluorite", "contact_face": "(111)", "method": "One unstrained sheet on a slab of the contact, relaxed in r²SCAN+rVV10 by our DFT code, with 0.1 eV of Gaussian smearing, from a structure that the learned potential PET-MAD had chosen and relaxed. The free sheet's HSE06 band edges, with spin–orbit shifts from r²SCAN in VASP, are placed by the electrostatic potential at the sheet's innermost atoms. The values are the cells' weighted mean.", "check_against_measurements": {"summary": "Against published spectra of 18 monolayers on clean conductors (such as those of Bruix et al.), hole barriers were 0.20 eV off (root mean square, and 0.64 at worst), and the change from one channel to another 0.13 eV off, while three monolayer transistors' electron barriers (Xing et al. and Liu et al.) were 0.16 to 0.63 eV under the calculated ones. The change from one contact to another is much less sure: in those spectra it was 0.23 eV off, no better than predicting no change (0.20), and in devices, mostly of thicker flakes that were calculated as one sheet, it was 0.34 eV off against 0.42, a gain that rests on one laboratory's series, with only 5 of 14 large calculated changes measured at half their size or more. One more measured contact gave no result, as its relaxation didn't settle. A later comparison, with one spectrum each of MoSSe, WSSe, PtTe₂, phosphorene, arsenene and PbI₂ (such as that of Sakano et al.), was worse: their hole barriers were 0.38 eV off (0.73 for phosphorene), and a change of channel 0.41 eV, against 0.73 for predicting none. Beyond those, only the dichalcogenides of Mo and W, PtSe₂, InSe and GaSe were compared. The other properties, the metallic compounds and most of the other contacts weren't.", "properties": {"electron barrier": {"bar": "missed, with an error of 0.23 eV in a change of contact in spectra, against 0.20 for predicting no change, though it met the bar in devices and, over all the spectra, for a change of channel", "least_change_taken_as_resolved": "0.45 eV"}, "hole barrier": {"bar": "missed, with an error of 0.23 eV in a change of contact in spectra, against 0.20 for predicting no change, though it met the bar in devices and, over all the spectra, for a change of channel", "least_change_taken_as_resolved": "0.45 eV"}}, "failed": {"a barrier's change between two contacts, against spectra": "an error in a change of 0.23 eV, against a bar of 0.40 and 0.20 for predicting no change, though it beat that against devices"}}, "limits": "This is an ideal, clean and static contact to an undoped sheet, unlike a metal that is evaporated straight onto one. The free sheet's edges are moved rigidly, which leaves out the contact's screening of the gap and the mixing of their states. Barriers read from transistors can be far lower. Only pure Fe, Co and Ni have spin, and no charge density wave is looked for, though a contact's free top layer can relax into one. The sheet can shift one thin slab's work function by up to about 0.3 eV.", "caution": "Some of these results are doubtful; see the notes after them.", "definitions": "The electron barrier is the sheet's conduction edge less the Fermi level, and the hole barrier the Fermi level less its valence edge. The spacing is between the two facing planes of atoms. The work of separation parts the two without letting either relax.", "free_sheet": {"structure": "black phosphorus", "lattice_A": [3.287, 4.587], "ionisation_energy_eV": 5.432, "electron_affinity_eV": 3.915}, "values": {"electron_barrier_eV": 0.561, "hole_barrier_eV": 0.956, "work_function_of_slab_underside_eV": 5.301, "vacuum_level_change_on_adding_sheet_eV": -0.535, "rigid_work_of_separation_J_per_m2": 1.494, "spacing_between_outer_planes_A": 2.194}, "cells": [{"contact_thickness": "9 planes", "contact_strains": [0.0113, -0.0222], "area_A2": 60.3, "weight": 0.5, "values": {"electron_barrier_eV": 0.501, "hole_barrier_eV": 1.016, "work_function_of_slab_underside_eV": 5.312, "vacuum_level_change_on_adding_sheet_eV": -0.637, "rigid_work_of_separation_J_per_m2": 1.453, "spacing_between_outer_planes_A": 2.216}, "largest_force_eV_per_A": 0.038, "structure_from_learned_potential": {"cell_A": [[-6.573, 0.0, 0.0], [-3.287, -9.173, 0.0], [0.0, 0.0, 26.745]], "symbols": ["P", "P", "P", "P", "P", "P", "P", "P", "P", "P", "P", "P", "P", "P", "P", "P", "Si", "Si", "Si", "Si", "Si", "Co", "Co", "Co", "Co", "Co", "Si", "Si", "Si", "Si", "Si", "Si", "Si", "Si", "Si", "Si", "Co", "Co", "Co", "Co", "Co", "Si", "Si", "Si", "Si", "Si", "Si", "Si", "Si", "Si", "Si", "Co", "Co", "Co", "Co", "Co", "Si", "Si", "Si", "Si", "Si"], "positions_A": [[-16.055, -13.334, 19.69], [-14.417, -11.866, 19.669], [-14.4, -11.036, 17.577], [-16.07, -9.584, 17.567], [-12.772, -13.323, 19.673], [-11.126, -11.866, 19.71], [-11.14, -11.068, 17.615], [-12.757, -9.562, 17.623], [-12.769, -8.761, 19.726], [-11.125, -7.292, 19.745], [-11.133, -6.492, 17.647], [-12.765, -5.006, 17.608], [-9.482, -8.752, 19.67], [-7.84, -7.291, 19.706], [-7.83, -6.485, 17.61], [-9.486, -5.02, 17.576], [-6.547, -3.677, 14.463], [-3.275, -1.84, 14.445], [0.026, 0.003, 14.496], [-6.557, -7.345, 14.453], [-3.267, -5.496, 14.469], [-4.385, -7.344, 13.836], [-7.671, -5.507, 13.834], [-4.39, -3.674, 13.806], [-1.096, -1.839, 13.849], [-7.672, -9.177, 13.823], [-5.5, -5.514, 13.045], [-2.21, -3.672, 13.046], [-5.506, -1.833, 13.048], [-2.208, -0.006, 13.046], [-8.79, -7.342, 13.049], [-1.096, -1.835, 11.543], [-7.669, -9.173, 11.543], [-4.382, -7.338, 11.543], [-7.669, -5.504, 11.543], [-4.382, -3.669, 11.543], [-5.478, -5.504, 10.743], [-2.191, -3.669, 10.743], [-5.478, -1.835, 10.743], [-2.191, 0.0, 10.743], [-8.764, -7.338, 10.743], [-6.573, -3.669, 9.941], [-3.287, -1.835, 9.941], [0.0, 0.0, 9.941], [-6.573, -7.338, 9.941], [-3.287, -5.504, 9.941], [-2.191, 0.0, 8.432], [-8.764, -7.338, 8.432], [-5.478, -5.504, 8.432], [-2.191, -3.669, 8.432], [-5.478, -1.835, 8.432], [-6.573, -3.669, 7.632], [-3.287, -1.835, 7.632], [0.0, 0.0, 7.632], [-6.573, -7.338, 7.632], [-3.287, -5.504, 7.632], [-1.096, -1.835, 7.0], [-7.669, -9.173, 7.0], [-4.382, -7.338, 7.0], [-7.669, -5.504, 7.0], [-4.382, -3.669, 7.0]]}, "structure_after_dft": {"cell_A": [[-6.573, 0.0, 0.0], [-3.287, -9.173, 0.0], [0.0, 0.0, 26.745]], "symbols": ["P", "P", "P", "P", "P", "P", "P", "P", "P", "P", "P", "P", "P", "P", "P", "P", "Si", "Si", "Si", "Si", "Si", "Co", "Co", "Co", "Co", "Co", "Si", "Si", "Si", "Si", "Si", "Si", "Si", "Si", "Si", "Si", "Co", "Co", "Co", "Co", "Co", "Si", "Si", "Si", "Si", "Si", "Si", "Si", "Si", "Si", "Si", "Co", "Co", "Co", "Co", "Co", "Si", "Si", "Si", "Si", "Si"], "positions_A": [[-15.798, -13.511, 19.093], [-14.137, -12.063, 19.225], [-14.075, -11.182, 17.078], [-15.777, -9.723, 17.13], [-12.491, -13.498, 19.215], [-10.889, -12.066, 19.021], [-10.953, -11.047, 16.803], [-12.569, -9.569, 17.188], [-12.483, -8.81, 19.301], [-10.873, -7.365, 18.942], [-10.891, -6.613, 16.596], [-12.502, -5.006, 16.922], [-9.226, -8.789, 19.201], [-7.563, -7.349, 19.162], [-7.509, -6.589, 16.932], [-9.213, -5.105, 16.81], [-6.431, -3.787, 14.776], [-3.377, -1.842, 14.683], [0.143, 0.007, 14.848], [-6.678, -7.378, 14.722], [-3.246, -5.415, 14.553], [-4.406, -7.339, 14.528], [-7.662, -5.483, 13.996], [-4.376, -3.672, 13.931], [-1.087, -1.897, 14.597], [-7.673, -9.179, 13.958], [-5.482, -5.579, 13.297], [-2.15, -3.585, 13.31], [-5.581, -1.843, 13.332], [-2.147, -0.018, 13.387], [-8.834, -7.338, 13.312], [-1.096, -1.835, 11.74], [-7.669, -9.173, 11.74], [-4.382, -7.338, 11.74], [-7.669, -5.504, 11.74], [-4.382, -3.669, 11.74], [-5.478, -5.504, 11.038], [-2.191, -3.669, 11.038], [-5.478, -1.835, 11.038], [-2.191, 0.0, 11.038], [-8.764, -7.338, 11.038], [-6.573, -3.669, 10.19], [-3.287, -1.835, 10.19], [0.0, 0.0, 10.19], [-6.573, -7.338, 10.19], [-3.287, -5.504, 10.19], [-2.191, 0.0, 8.713], [-8.764, -7.338, 8.713], [-5.478, -5.504, 8.713], [-2.191, -3.669, 8.713], [-5.478, -1.835, 8.713], [-6.573, -3.669, 7.916], [-3.287, -1.835, 7.916], [0.0, 0.0, 7.916], [-6.573, -7.338, 7.916], [-3.287, -5.504, 7.916], [-1.096, -1.835, 7.219], [-7.669, -9.173, 7.219], [-4.382, -7.338, 7.219], [-7.669, -5.504, 7.219], [-4.382, -3.669, 7.219]]}}, {"contact_thickness": "12 planes", "contact_strains": [0.0113, -0.0222], "area_A2": 60.3, "weight": 0.5, "values": {"electron_barrier_eV": 0.621, "hole_barrier_eV": 0.896, "work_function_of_slab_underside_eV": 5.291, "vacuum_level_change_on_adding_sheet_eV": -0.434, "rigid_work_of_separation_J_per_m2": 1.534, "spacing_between_outer_planes_A": 2.172}, "largest_force_eV_per_A": 0.016, "structure_from_learned_potential": {"cell_A": [[-6.573, 0.0, 0.0], [-3.287, -9.173, 0.0], [0.0, 0.0, 29.83]], "symbols": ["P", "P", "P", "P", "P", "P", "P", "P", "P", "P", "P", "P", "P", "P", "P", "P", "Si", "Si", "Si", "Si", "Si", "Co", "Co", "Co", "Co", "Co", "Si", "Si", "Si", "Si", "Si", "Si", "Si", "Si", "Si", "Si", "Co", "Co", "Co", "Co", "Co", "Si", "Si", "Si", "Si", "Si", "Si", "Si", "Si", "Si", "Si", "Co", "Co", "Co", "Co", "Co", "Si", "Si", "Si", "Si", "Si", "Si", "Si", "Si", "Si", "Si", "Co", "Co", "Co", "Co", "Co", "Si", "Si", "Si", "Si", "Si"], "positions_A": [[-16.038, -13.318, 22.775], [-14.399, -11.851, 22.751], [-14.382, -11.021, 20.658], [-16.054, -9.57, 20.649], [-12.754, -13.307, 22.761], [-11.108, -11.85, 22.796], [-11.122, -11.054, 20.7], [-12.739, -9.547, 20.709], [-12.752, -8.748, 22.812], [-11.107, -7.279, 22.83], [-11.115, -6.476, 20.734], [-12.748, -4.991, 20.693], [-9.464, -8.739, 22.753], [-7.822, -7.278, 22.792], [-7.813, -6.47, 20.696], [-9.468, -5.004, 20.666], [-6.547, -3.678, 17.546], [-3.275, -1.841, 17.528], [0.026, 0.004, 17.577], [-6.556, -7.346, 17.536], [-3.267, -5.497, 17.549], [-4.386, -7.345, 16.918], [-7.671, -5.507, 16.917], [-4.39, -3.674, 16.888], [-1.097, -1.839, 16.932], [-7.672, -9.176, 16.906], [-5.501, -5.514, 16.131], [-2.209, -3.672, 16.131], [-5.506, -1.833, 16.134], [-2.208, -0.007, 16.13], [-8.79, -7.343, 16.134], [-1.096, -1.835, 14.628], [-7.669, -9.173, 14.628], [-4.382, -7.338, 14.628], [-7.669, -5.504, 14.628], [-4.382, -3.669, 14.628], [-5.478, -5.504, 13.834], [-2.191, -3.669, 13.834], [-5.478, -1.835, 13.834], [-2.191, 0.0, 13.834], [-8.764, -7.338, 13.834], [-6.573, -3.669, 13.044], [-3.287, -1.835, 13.044], [0.0, 0.0, 13.044], [-6.573, -7.338, 13.044], [-3.287, -5.504, 13.044], [-2.191, 0.0, 11.531], [-8.764, -7.338, 11.531], [-5.478, -5.504, 11.531], [-2.191, -3.669, 11.531], [-5.478, -1.835, 11.531], [-6.573, -3.669, 10.739], [-3.287, -1.835, 10.739], [0.0, 0.0, 10.739], [-6.573, -7.338, 10.739], [-3.287, -5.504, 10.739], [-1.096, -1.835, 9.941], [-7.669, -9.173, 9.941], [-4.382, -7.338, 9.941], [-7.669, -5.504, 9.941], [-4.382, -3.669, 9.941], [-6.573, -7.338, 8.432], [-3.287, -5.504, 8.432], [-6.573, -3.669, 8.432], [-3.287, -1.835, 8.432], [0.0, 0.0, 8.432], [-1.096, -1.835, 7.632], [-7.669, -9.173, 7.632], [-4.382, -7.338, 7.632], [-7.669, -5.504, 7.632], [-4.382, -3.669, 7.632], [-2.191, 0.0, 7.0], [-8.764, -7.338, 7.0], [-5.478, -5.504, 7.0], [-2.191, -3.669, 7.0], [-5.478, -1.835, 7.0]]}, "structure_after_dft": {"cell_A": [[-6.573, 0.0, 0.0], [-3.287, -9.173, 0.0], [0.0, 0.0, 29.83]], "symbols": ["P", "P", "P", "P", "P", "P", "P", "P", "P", "P", "P", "P", "P", "P", "P", "P", "Si", "Si", "Si", "Si", "Si", "Co", "Co", "Co", "Co", "Co", "Si", "Si", "Si", "Si", "Si", "Si", "Si", "Si", "Si", "Si", "Co", "Co", "Co", "Co", "Co", "Si", "Si", "Si", "Si", "Si", "Si", "Si", "Si", "Si", "Si", "Co", "Co", "Co", "Co", "Co", "Si", "Si", "Si", "Si", "Si", "Si", "Si", "Si", "Si", "Si", "Co", "Co", "Co", "Co", "Co", "Si", "Si", "Si", "Si", "Si"], "positions_A": [[-15.615, -13.432, 21.953], [-13.962, -11.979, 22.049], [-13.899, -10.839, 20.04], [-15.649, -9.435, 20.112], [-12.343, -13.444, 21.991], [-10.721, -12.005, 21.881], [-10.764, -10.866, 19.762], [-12.313, -9.34, 20.299], [-12.315, -8.784, 22.469], [-10.678, -7.329, 22.501], [-10.748, -6.629, 19.533], [-12.345, -5.035, 19.861], [-9.086, -8.752, 22.379], [-7.404, -7.324, 22.297], [-7.343, -6.639, 20.02], [-8.986, -5.13, 19.72], [-6.396, -3.785, 17.852], [-3.354, -1.876, 17.766], [0.125, 0.026, 17.803], [-6.635, -7.378, 17.763], [-3.262, -5.42, 17.549], [-4.387, -7.323, 17.366], [-7.663, -5.479, 17.074], [-4.365, -3.666, 16.964], [-1.07, -1.888, 17.562], [-7.643, -9.19, 17.021], [-5.512, -5.536, 16.318], [-2.145, -3.589, 16.357], [-5.545, -1.84, 16.371], [-2.15, -0.029, 16.42], [-8.779, -7.339, 16.338], [-1.096, -1.835, 14.796], [-7.669, -9.173, 14.796], [-4.382, -7.338, 14.796], [-7.669, -5.504, 14.796], [-4.382, -3.669, 14.796], [-5.478, -5.504, 14.078], [-2.191, -3.669, 14.078], [-5.478, -1.835, 14.078], [-2.191, 0.0, 14.078], [-8.764, -7.338, 14.078], [-6.573, -3.669, 13.272], [-3.287, -1.835, 13.272], [0.0, 0.0, 13.272], [-6.573, -7.338, 13.272], [-3.287, -5.504, 13.272], [-2.191, 0.0, 11.758], [-8.764, -7.338, 11.758], [-5.478, -5.504, 11.758], [-2.191, -3.669, 11.758], [-5.478, -1.835, 11.758], [-6.573, -3.669, 10.987], [-3.287, -1.835, 10.987], [0.0, 0.0, 10.987], [-6.573, -7.338, 10.987], [-3.287, -5.504, 10.987], [-1.096, -1.835, 10.173], [-7.669, -9.173, 10.173], [-4.382, -7.338, 10.173], [-7.669, -5.504, 10.173], [-4.382, -3.669, 10.173], [-6.573, -7.338, 8.682], [-3.287, -5.504, 8.682], [-6.573, -3.669, 8.682], [-3.287, -1.835, 8.682], [0.0, 0.0, 8.682], [-1.096, -1.835, 7.888], [-7.669, -9.173, 7.888], [-4.382, -7.338, 7.888], [-7.669, -5.504, 7.888], [-4.382, -3.669, 7.888], [-2.191, 0.0, 7.197], [-8.764, -7.338, 7.197], [-5.478, -5.504, 7.197], [-2.191, -3.669, 7.197], [-5.478, -1.835, 7.197]]}}], "notes_on_the_results": {"notes": ["in the first cell, the atoms of the sheet's lowest plane lie from 1.88 to 2.47 Å over the contact's top plane, and the barriers are means over places that differ by up to 0.24 eV", "in the second cell, the atoms of the sheet's lowest plane lie from 1.79 to 2.55 Å over the contact's top plane, and the barriers are means over places that differ by up to 0.39 eV", "a bond in the sheet has changed by over 10%, so the barriers only say where the free sheet's edges would lie"]}, "run_times": ["starting structure from the learned potential PET-MAD, 2 runs (61 to 76 atoms): 68 to 84 s each on 16 vCPUs (AMD EPYC).", "r²SCAN+rVV10 relaxation in our DFT code, 3 runs (61 to 76 atoms): 729 to 989 s each on 16 vCPUs (AMD EPYC, Intel Xeon).", "r²SCAN+rVV10 single point in our DFT code (61 atoms): 118 s on 16 vCPUs (AMD EPYC).", "r²SCAN+rVV10 single points on the whole and its two parts in our DFT code, 2 runs (61 to 76 atoms): 115 to 132 s each on 16 vCPUs (AMD EPYC).", "r²SCAN+rVV10 single point in our DFT code (76 atoms): 233 s on 60 vCPUs (Intel Xeon)."]}